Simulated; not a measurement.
{"formula": "Y2Ti4Zn3N3", "space_group": "C2/c", "property": "orbital make-up of the electronic states", "method": {"name": "r²SCAN, with Löwdin's projections of the states", "program": "our DFT code", "known_error": "In our tests on 61 crystals, our DFT code and VASP agreed within 0.05 eV on a centre and 1 point on a share nine times in ten, but another choice of orbitals often changes a share by 10 to 60% of itself, and typically moves a centre by 0.1 eV, or by 0.3 for an early metal's d and 0.7 for a metal's p."}, "notes": ["Our DFT code projects the states on free atoms' orbitals, made orthogonal by Löwdin's method, and our own script averages over energy, so counts and shares are approximate.", "A shell's centre is the mean energy of the middle 80% of its filled states, over all its element's atoms, and its marks are the means around their 10% and 90% points. Its count includes its share of the bonds, so a formally empty shell has one too.", "What a shell has below the lowest energy that is counted, as in the 2s bands of N, O and F, is left out, so its count can be short.", "In our tests against measurement (in arXiv:1505.05245 and arXiv:2007.11150), r²SCAN put the d states of Zn and Cd 1.6 to 3.2 eV too high.", "Energies are from the Fermi level, and states are counted down to −12 eV, or −17 for Zn 3d. A shell may have gaps between its marks, so its centre is a mean and needn't be a level. Weight in a distant band can pull a mark far out, and the centre too.", "Densities of states are of both spins, and are converged to about 5%, except beside narrow peaks and in dips. Those at the Fermi level are averaged over about 0.1 eV, so beside a steep edge they take in its tail.", "The rest of the states lies in shells that aren't named, such as most elements' outer s, or in no orbital, as between the atoms. Most metals' empty p shells aren't projected on, so their neighbours' counts and shares take in part of that weight.", "The d shell of Y is wide enough to take in part of the neighbours' states, so its weight in the filled states and at the Fermi level can be too high."], "structure": {"cell": {"a": 9.354, "b": 5.415, "c": 13.98, "beta": 102.95}, "sites": [["Y", "8f", 0.0428, 0.0816, 0.8841], ["Ti", "8f", 0.1086, 0.4081, 0.0773], ["Ti", "8f", 0.2286, 0.4199, 0.4227], ["Zn", "4e", 0, 0.4263, 0.25], ["Zn", "8f", 0.2448, 0.1608, 0.2506], ["N", "4c", 0.25, 0.25, 0], ["N", "8f", 0.0863, 0.2588, 0.5001]], "relaxed_in": "r²SCAN", "starting_structure": "a calculated one from the Open Quantum Materials Database"}, "values": {"filled_shells": {"Y 4d": {"electrons_per_atom": 2.2, "centre_eV": -2.39, "lower_mark_eV": -5.9, "upper_mark_eV": -0.4}, "Ti 3d": {"electrons_per_atom": 2.7, "centre_eV": -2.23, "lower_mark_eV": -5.4, "upper_mark_eV": -0.3}, "Zn 3d": {"electrons_per_atom": 9.9, "centre_eV": -7.0, "lower_mark_eV": -7.4, "upper_mark_eV": -6.7}, "N 2p": {"electrons_per_atom": 4.1, "centre_eV": -4.87, "lower_mark_eV": -5.9, "upper_mark_eV": -3.9}}, "states_at_the_fermi_level_per_eV_per_atom": 0.39, "mean_states_per_eV_per_atom_in_ranges_from_the_fermi_level": {"−1.5 to 0 eV": 0.67, "−0.3 to 0 eV": 0.52, "0 to 0.3 eV": 0.37, "0 to 1.5 eV": 0.52}, "shares_at_the_fermi_level_percent": {"Ti 3d": 59, "Y 4d": 20, "N 2p": 4, "Zn 3d": 1, "the rest": 16}, "states_at_the_fermi_level_per_eV_per_atom_of_its_element": {"Y 4d": 0.46, "Ti 3d": 0.68, "Zn 3d": 0.012, "N 2p": 0.067}}, "ground_state": {"method": "r²SCAN", "program": "our DFT code", "energy_above_hull_meV_per_atom": 15, "magnetic_order": "none"}, "notes_on_the_results": {"notes": ["Within 1.5 eV of the Fermi level the density of states, per eV and atom and averaged over about 0.1 eV, is highest (0.85) at −1.05 eV. It stays above half of that from −1.53 to −0.03 eV, which reaches beyond those 1.5 eV. Within 1.5 eV of the Fermi level it is lowest (0.34) at +0.10 eV."]}, "run_times": {"this_property": ["Our DFT code, r²SCAN single point with density of states (24 atoms, 8×8×8 k-mesh, 15×15×15 k-mesh for the density of states): 4.4 min on 16 vCPUs (AMD EPYC)."]}}